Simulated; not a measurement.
{"series": "Ge on the Si site of amorphous SiO₂ in a stack of SiO₂ on the polar faces of 4H-SiC, by its depth at interface 2, the C face, (000-1), of 4H-SiC under SiO₂", "what_changes": "its depth, and with it the local bonds and strain, and the potential of any built-in field, which in a glass is an accident of this small cell", "about": "These values are gathered from the members' own records, and the series may have further members that aren't given here. A pair of members is compared in the methods that have both. The methods disagree on it if two put it in opposite orders, each by more than any stated margin, and it's otherwise too close to tell if one is within that margin. Signs are counted likewise. A percentage is null where the mean size is within the margin. Agreement between methods doesn't show that they're right.", "quantities": [{"quantity": "the level 0/−1, in eV over the valence edge of 4H-SiC", "methods_and_checks": ["Plane-wave PAW DFT, with waves that fade out about a cutoff of 510 eV and end at 561, the one k-point (¼, ¼, ¼) and 0.01 eV of Gaussian smearing. The meta-GGA r²SCAN and the screened hybrid HSE06 each relaxed all the atoms, at a fixed lattice. Each cell is a periodic stack of 200 to 350 atoms or so, and a charge's images are corrected for in a model of layered dielectrics. Each charge has the lowest form that a search found near that site with the charge kept at the defect. Where a level lies outside the stack's gap, one of its charges is only metastable, and may lie several eV over a form that gives its carrier to the bands. A layer's band edges are calculated apart, in the same functional on a k-mesh, and lined up by the potential at its inner atoms. They are the bulk material's, and lack a thin layer's confinement, though a monolayer's are those of the lone sheet. A crystal's have r²SCAN's shift from spin–orbit coupling, which nothing else has, and a glass's lie in the tails of its bands. Against 10 measured levels of dangling bonds at Si and SiC under SiO₂, HSE06 was 0.58 eV off on average (28% of the gap). That failed our check, as it did no better between like cases than predicting no change. On Si its +1/0 levels were on average 0.31 eV too low (28%), and its 0/−1 levels 0.13 eV too high (12%). On SiC those of a C adatom over a second-layer C, which may not be the measured centre, were 2.01 eV too high (62%). On the hollow site, which was tried afterwards, its +1/0 level was 0.43 eV too low (13%), and its 0/−1 level 0.92 eV too high (28%). Against 46 measured levels of main-group defects in bulk crystals, placed in the middle of such stacks' channels, HSE06 gave a value for 43, and was 0.13 eV off on average (7% of the gap). That missed our marks, but beat predicting no change between like cases. Against 24 measured levels of transition metals placed likewise, HSE06 was 0.18 eV off on average (13% of the gap). That passed our check. Against 9 measured levels in insulators, which are less surely assigned, HSE06 gave a value for 7, and was 0.54 eV off on average (8% of the insulator's calculated gap), mostly too low. That missed our marks, but beat predicting no change between like cases. Against 36 measured valence offsets at insulators, HSE06 was 0.73 eV off on average (36% of their size), mostly too low. That missed our marks, but beat predicting no change between like cases. HSE06's isotropic hyperfine couplings were a median of 22% from 9 measured ones. That missed our marks, but beat predicting no change between like cases."], "members": [{"member": "5.2 Å into the amorphous SiO₂ from interface 2, the C face, (000-1), of 4H-SiC under SiO₂ (at Si202, which was bonded to four O)", "note": "In HSE06 these two charges are never the lowest together.", "HSE06": 4.4, "HISS": 4.94, "TASK": 4.27, "r²SCAN": 3.77}, {"member": "3.0 Å into the amorphous SiO₂ from interface 2, the C face, (000-1), of 4H-SiC under SiO₂ (at Si210, which was bonded to four O)", "note": "In HSE06 these two charges are never the lowest together.", "HSE06": 4.05, "HISS": 4.54, "TASK": 4.04, "r²SCAN": 3.46}, {"member": "1.6 Å into the amorphous SiO₂ from interface 2, the C face, (000-1), of 4H-SiC under SiO₂ (at Si214, which was bonded to four O)", "note": "In HSE06 these two charges are never the lowest together. In HSE06's charge −1 and −2 the defect's rebonding has left C32 short of a bond, about 5 Å away and 3.3 Å into the 4H-SiC from interface 2, the C face, (000-1), of 4H-SiC under SiO₂. A carrier on such an atom counts as staying at the defect, but the place given and the model of the images don't follow it there. In HSE06's charge −1 and −2 one of the interface's own C–O bonds has broken (C3–O256), which takes up to two electrons. A level that breaks it may be the stack's own, and not the defect's. A cell of twice the area moves HSE06's energy of charge −2 by +0.23 eV, so the values aren't converged to better than that.", "HSE06": 3.35, "HISS": 3.64, "TASK": 2.67, "r²SCAN": 2.65}], "agreement": {"margin": 0.05, "HISS against HSE06": {"on_each_member's_sign": {"agree": 3, "disagree": 0}, "on_each_pair's_order": {"agree": 3, "disagree": 0}, "mean_difference": 0.44, "mean_absolute_difference_as_percent_of_the_mean_size": 11.2, "mean_absolute_difference_in_changes_between_members_as_percent_of_their_mean_size": 23.8}, "TASK against HSE06": {"on_each_member's_sign": {"agree": 3, "disagree": 0}, "on_each_pair's_order": {"agree": 3, "disagree": 0}, "mean_difference": -0.273, "mean_absolute_difference_as_percent_of_the_mean_size": 6.9, "mean_absolute_difference_in_changes_between_members_as_percent_of_their_mean_size": 63.8}, "r²SCAN against HSE06": {"on_each_member's_sign": {"agree": 3, "disagree": 0}, "on_each_pair's_order": {"agree": 3, "disagree": 0}, "mean_difference": -0.64, "mean_absolute_difference_as_percent_of_the_mean_size": 16.3, "mean_absolute_difference_in_changes_between_members_as_percent_of_their_mean_size": 10.5}}}, {"quantity": "the level 0/−2, in eV over the valence edge of 4H-SiC", "methods_and_checks": ["Plane-wave PAW DFT, with waves that fade out about a cutoff of 510 eV and end at 561, the one k-point (¼, ¼, ¼) and 0.01 eV of Gaussian smearing. The meta-GGA r²SCAN and the screened hybrid HSE06 each relaxed all the atoms, at a fixed lattice. Each cell is a periodic stack of 200 to 350 atoms or so, and a charge's images are corrected for in a model of layered dielectrics. Each charge has the lowest form that a search found near that site with the charge kept at the defect. Where a level lies outside the stack's gap, one of its charges is only metastable, and may lie several eV over a form that gives its carrier to the bands. A layer's band edges are calculated apart, in the same functional on a k-mesh, and lined up by the potential at its inner atoms. They are the bulk material's, and lack a thin layer's confinement, though a monolayer's are those of the lone sheet. A crystal's have r²SCAN's shift from spin–orbit coupling, which nothing else has, and a glass's lie in the tails of its bands. Against 10 measured levels of dangling bonds at Si and SiC under SiO₂, HSE06 was 0.58 eV off on average (28% of the gap). That failed our check, as it did no better between like cases than predicting no change. On Si its +1/0 levels were on average 0.31 eV too low (28%), and its 0/−1 levels 0.13 eV too high (12%). On SiC those of a C adatom over a second-layer C, which may not be the measured centre, were 2.01 eV too high (62%). On the hollow site, which was tried afterwards, its +1/0 level was 0.43 eV too low (13%), and its 0/−1 level 0.92 eV too high (28%). Against 46 measured levels of main-group defects in bulk crystals, placed in the middle of such stacks' channels, HSE06 gave a value for 43, and was 0.13 eV off on average (7% of the gap). That missed our marks, but beat predicting no change between like cases. Against 24 measured levels of transition metals placed likewise, HSE06 was 0.18 eV off on average (13% of the gap). That passed our check. Against 9 measured levels in insulators, which are less surely assigned, HSE06 gave a value for 7, and was 0.54 eV off on average (8% of the insulator's calculated gap), mostly too low. That missed our marks, but beat predicting no change between like cases. Against 36 measured valence offsets at insulators, HSE06 was 0.73 eV off on average (36% of their size), mostly too low. That missed our marks, but beat predicting no change between like cases. HSE06's isotropic hyperfine couplings were a median of 22% from 9 measured ones. That missed our marks, but beat predicting no change between like cases."], "members": [{"member": "5.2 Å into the amorphous SiO₂ from interface 2, the C face, (000-1), of 4H-SiC under SiO₂ (at Si202, which was bonded to four O)", "HSE06": 3.62, "HISS": 4.05, "TASK": 3.37, "r²SCAN": 3.05}, {"member": "3.0 Å into the amorphous SiO₂ from interface 2, the C face, (000-1), of 4H-SiC under SiO₂ (at Si210, which was bonded to four O)", "HSE06": 3.92, "HISS": 4.42, "TASK": 3.84, "r²SCAN": 3.38}, {"member": "1.6 Å into the amorphous SiO₂ from interface 2, the C face, (000-1), of 4H-SiC under SiO₂ (at Si214, which was bonded to four O)", "note": "In HSE06's charge −1 and −2 the defect's rebonding has left C32 short of a bond, about 5 Å away and 3.3 Å into the 4H-SiC from interface 2, the C face, (000-1), of 4H-SiC under SiO₂. A carrier on such an atom counts as staying at the defect, but the place given and the model of the images don't follow it there. In HSE06's charge −1 and −2 one of the interface's own C–O bonds has broken (C3–O256), which takes up to two electrons. A level that breaks it may be the stack's own, and not the defect's. A cell of twice the area moves HSE06's energy of charge −2 by +0.23 eV, so the values aren't converged to better than that.", "HSE06": 3.05, "HISS": 3.41, "TASK": 2.55, "r²SCAN": 2.51}], "agreement": {"margin": 0.05, "HISS against HSE06": {"on_each_member's_sign": {"agree": 3, "disagree": 0}, "on_each_pair's_order": {"agree": 3, "disagree": 0}, "mean_difference": 0.43, "mean_absolute_difference_as_percent_of_the_mean_size": 12.2, "mean_absolute_difference_in_changes_between_members_as_percent_of_their_mean_size": 16.1}, "TASK against HSE06": {"on_each_member's_sign": {"agree": 3, "disagree": 0}, "on_each_pair's_order": {"agree": 3, "disagree": 0}, "mean_difference": -0.277, "mean_absolute_difference_as_percent_of_the_mean_size": 7.8, "mean_absolute_difference_in_changes_between_members_as_percent_of_their_mean_size": 48.3}, "r²SCAN against HSE06": {"on_each_member's_sign": {"agree": 3, "disagree": 0}, "on_each_pair's_order": {"agree": 3, "disagree": 0}, "mean_difference": -0.55, "mean_absolute_difference_as_percent_of_the_mean_size": 15.6, "mean_absolute_difference_in_changes_between_members_as_percent_of_their_mean_size": 3.4}}}, {"quantity": "the level −1/−2, in eV over the valence edge of 4H-SiC", "methods_and_checks": ["Plane-wave PAW DFT, with waves that fade out about a cutoff of 510 eV and end at 561, the one k-point (¼, ¼, ¼) and 0.01 eV of Gaussian smearing. The meta-GGA r²SCAN and the screened hybrid HSE06 each relaxed all the atoms, at a fixed lattice. Each cell is a periodic stack of 200 to 350 atoms or so, and a charge's images are corrected for in a model of layered dielectrics. Each charge has the lowest form that a search found near that site with the charge kept at the defect. Where a level lies outside the stack's gap, one of its charges is only metastable, and may lie several eV over a form that gives its carrier to the bands. A layer's band edges are calculated apart, in the same functional on a k-mesh, and lined up by the potential at its inner atoms. They are the bulk material's, and lack a thin layer's confinement, though a monolayer's are those of the lone sheet. A crystal's have r²SCAN's shift from spin–orbit coupling, which nothing else has, and a glass's lie in the tails of its bands. Against 10 measured levels of dangling bonds at Si and SiC under SiO₂, HSE06 was 0.58 eV off on average (28% of the gap). That failed our check, as it did no better between like cases than predicting no change. On Si its +1/0 levels were on average 0.31 eV too low (28%), and its 0/−1 levels 0.13 eV too high (12%). On SiC those of a C adatom over a second-layer C, which may not be the measured centre, were 2.01 eV too high (62%). On the hollow site, which was tried afterwards, its +1/0 level was 0.43 eV too low (13%), and its 0/−1 level 0.92 eV too high (28%). Against 46 measured levels of main-group defects in bulk crystals, placed in the middle of such stacks' channels, HSE06 gave a value for 43, and was 0.13 eV off on average (7% of the gap). That missed our marks, but beat predicting no change between like cases. Against 24 measured levels of transition metals placed likewise, HSE06 was 0.18 eV off on average (13% of the gap). That passed our check. Against 9 measured levels in insulators, which are less surely assigned, HSE06 gave a value for 7, and was 0.54 eV off on average (8% of the insulator's calculated gap), mostly too low. That missed our marks, but beat predicting no change between like cases. Against 36 measured valence offsets at insulators, HSE06 was 0.73 eV off on average (36% of their size), mostly too low. That missed our marks, but beat predicting no change between like cases. HSE06's isotropic hyperfine couplings were a median of 22% from 9 measured ones. That missed our marks, but beat predicting no change between like cases."], "members": [{"member": "5.2 Å into the amorphous SiO₂ from interface 2, the C face, (000-1), of 4H-SiC under SiO₂ (at Si202, which was bonded to four O)", "note": "In HSE06 these two charges are never the lowest together.", "HSE06": 2.85, "HISS": 3.15, "TASK": 2.47, "r²SCAN": 2.32}, {"member": "3.0 Å into the amorphous SiO₂ from interface 2, the C face, (000-1), of 4H-SiC under SiO₂ (at Si210, which was bonded to four O)", "note": "In HSE06 these two charges are never the lowest together.", "HSE06": 3.79, "HISS": 4.3, "TASK": 3.63, "r²SCAN": 3.31}, {"member": "1.6 Å into the amorphous SiO₂ from interface 2, the C face, (000-1), of 4H-SiC under SiO₂ (at Si214, which was bonded to four O)", "note": "In HSE06 these two charges are never the lowest together. In HSE06's charge −1 and −2 the defect's rebonding has left C32 short of a bond, about 5 Å away and 3.3 Å into the 4H-SiC from interface 2, the C face, (000-1), of 4H-SiC under SiO₂. A carrier on such an atom counts as staying at the defect, but the place given and the model of the images don't follow it there. In HSE06's charge −1 and −2 one of the interface's own C–O bonds has broken (C3–O256), which takes up to two electrons. A level that breaks it may be the stack's own, and not the defect's. A cell of twice the area moves HSE06's energy of charge −2 by +0.23 eV, so the values aren't converged to better than that.", "HSE06": 2.75, "HISS": 3.18, "TASK": 2.44, "r²SCAN": 2.37}], "agreement": {"margin": 0.05, "HISS against HSE06": {"on_each_member's_sign": {"agree": 3, "disagree": 0}, "on_each_pair's_order": {"agree": 2, "disagree": 0, "too_close_to_tell": 1}, "mean_difference": 0.413, "mean_absolute_difference_as_percent_of_the_mean_size": 13.2, "mean_absolute_difference_in_changes_between_members_as_percent_of_their_mean_size": 20.2}, "TASK against HSE06": {"on_each_member's_sign": {"agree": 3, "disagree": 0}, "on_each_pair's_order": {"agree": 2, "disagree": 0, "too_close_to_tell": 1}, "mean_difference": -0.283, "mean_absolute_difference_as_percent_of_the_mean_size": 9.1, "mean_absolute_difference_in_changes_between_members_as_percent_of_their_mean_size": 21.2}, "r²SCAN against HSE06": {"on_each_member's_sign": {"agree": 3, "disagree": 0}, "on_each_pair's_order": {"agree": 2, "disagree": 0, "too_close_to_tell": 1}, "mean_difference": -0.463, "mean_absolute_difference_as_percent_of_the_mean_size": 14.8, "mean_absolute_difference_in_changes_between_members_as_percent_of_their_mean_size": 14.4}}}, {"quantity": "the formation energy of charge 0, in eV, with atoms exchanged with their elements", "methods_and_checks": ["Plane-wave PAW DFT, with waves that fade out about a cutoff of 510 eV and end at 561, the one k-point (¼, ¼, ¼) and 0.01 eV of Gaussian smearing. The meta-GGA r²SCAN and the screened hybrid HSE06 each relaxed all the atoms, at a fixed lattice. Each cell is a periodic stack of 200 to 350 atoms or so, and a charge's images are corrected for in a model of layered dielectrics. Each charge has the lowest form that a search found near that site with the charge kept at the defect. Where a level lies outside the stack's gap, one of its charges is only metastable, and may lie several eV over a form that gives its carrier to the bands. A layer's band edges are calculated apart, in the same functional on a k-mesh, and lined up by the potential at its inner atoms. They are the bulk material's, and lack a thin layer's confinement, though a monolayer's are those of the lone sheet. A crystal's have r²SCAN's shift from spin–orbit coupling, which nothing else has, and a glass's lie in the tails of its bands. Against 10 measured levels of dangling bonds at Si and SiC under SiO₂, HSE06 was 0.58 eV off on average (28% of the gap). That failed our check, as it did no better between like cases than predicting no change. On Si its +1/0 levels were on average 0.31 eV too low (28%), and its 0/−1 levels 0.13 eV too high (12%). On SiC those of a C adatom over a second-layer C, which may not be the measured centre, were 2.01 eV too high (62%). On the hollow site, which was tried afterwards, its +1/0 level was 0.43 eV too low (13%), and its 0/−1 level 0.92 eV too high (28%). Against 46 measured levels of main-group defects in bulk crystals, placed in the middle of such stacks' channels, HSE06 gave a value for 43, and was 0.13 eV off on average (7% of the gap). That missed our marks, but beat predicting no change between like cases. Against 24 measured levels of transition metals placed likewise, HSE06 was 0.18 eV off on average (13% of the gap). That passed our check. Against 9 measured levels in insulators, which are less surely assigned, HSE06 gave a value for 7, and was 0.54 eV off on average (8% of the insulator's calculated gap), mostly too low. That missed our marks, but beat predicting no change between like cases. Against 36 measured valence offsets at insulators, HSE06 was 0.73 eV off on average (36% of their size), mostly too low. That missed our marks, but beat predicting no change between like cases. HSE06's isotropic hyperfine couplings were a median of 22% from 9 measured ones. That missed our marks, but beat predicting no change between like cases."], "members": [{"member": "5.2 Å into the amorphous SiO₂ from interface 2, the C face, (000-1), of 4H-SiC under SiO₂ (at Si202, which was bonded to four O)", "HSE06": 3.76, "HISS": 3.93, "r²SCAN": 3.88}, {"member": "3.0 Å into the amorphous SiO₂ from interface 2, the C face, (000-1), of 4H-SiC under SiO₂ (at Si210, which was bonded to four O)", "HSE06": 3.73, "HISS": 3.88, "r²SCAN": 3.86}, {"member": "1.6 Å into the amorphous SiO₂ from interface 2, the C face, (000-1), of 4H-SiC under SiO₂ (at Si214, which was bonded to four O)", "note": "In HSE06's charge −1 and −2 the defect's rebonding has left C32 short of a bond, about 5 Å away and 3.3 Å into the 4H-SiC from interface 2, the C face, (000-1), of 4H-SiC under SiO₂. A carrier on such an atom counts as staying at the defect, but the place given and the model of the images don't follow it there. In HSE06's charge −1 and −2 one of the interface's own C–O bonds has broken (C3–O256), which takes up to two electrons. A level that breaks it may be the stack's own, and not the defect's. A cell of twice the area moves HSE06's energy of charge −2 by +0.23 eV, so the values aren't converged to better than that.", "HSE06": 3.49, "HISS": 3.72, "r²SCAN": 3.55}, {"member": "1.1 Å into the amorphous SiO₂ from interface 2, the C face, (000-1), of 4H-SiC under SiO₂ (at Si206, which was bonded to three O and one C)", "HSE06": 3.4, "HISS": 3.58, "r²SCAN": 3.46}], "agreement": {"margin": 0.05, "all methods": {"on_each_member's_sign": {"agree": 4, "disagree": 0}, "on_each_pair's_order": {"agree": 5, "disagree": 0, "too_close_to_tell": 1}}, "HISS against HSE06": {"on_each_member's_sign": {"agree": 4, "disagree": 0}, "on_each_pair's_order": {"agree": 5, "disagree": 0, "too_close_to_tell": 1}, "mean_difference": 0.183, "mean_absolute_difference_as_percent_of_the_mean_size": 5.1, "mean_absolute_difference_in_changes_between_members_as_percent_of_their_mean_size": 18.9}, "r²SCAN against HSE06": {"on_each_member's_sign": {"agree": 4, "disagree": 0}, "on_each_pair's_order": {"agree": 5, "disagree": 0, "too_close_to_tell": 1}, "mean_difference": 0.0925, "mean_absolute_difference_as_percent_of_the_mean_size": 2.6, "mean_absolute_difference_in_changes_between_members_as_percent_of_their_mean_size": 20.5}}}, {"quantity": "the formation energy of charge −1, in eV, with atoms exchanged with their elements and the Fermi level at the valence edge of 4H-SiC", "methods_and_checks": ["Plane-wave PAW DFT, with waves that fade out about a cutoff of 510 eV and end at 561, the one k-point (¼, ¼, ¼) and 0.01 eV of Gaussian smearing. The meta-GGA r²SCAN and the screened hybrid HSE06 each relaxed all the atoms, at a fixed lattice. Each cell is a periodic stack of 200 to 350 atoms or so, and a charge's images are corrected for in a model of layered dielectrics. Each charge has the lowest form that a search found near that site with the charge kept at the defect. Where a level lies outside the stack's gap, one of its charges is only metastable, and may lie several eV over a form that gives its carrier to the bands. A layer's band edges are calculated apart, in the same functional on a k-mesh, and lined up by the potential at its inner atoms. They are the bulk material's, and lack a thin layer's confinement, though a monolayer's are those of the lone sheet. A crystal's have r²SCAN's shift from spin–orbit coupling, which nothing else has, and a glass's lie in the tails of its bands. Against 10 measured levels of dangling bonds at Si and SiC under SiO₂, HSE06 was 0.58 eV off on average (28% of the gap). That failed our check, as it did no better between like cases than predicting no change. On Si its +1/0 levels were on average 0.31 eV too low (28%), and its 0/−1 levels 0.13 eV too high (12%). On SiC those of a C adatom over a second-layer C, which may not be the measured centre, were 2.01 eV too high (62%). On the hollow site, which was tried afterwards, its +1/0 level was 0.43 eV too low (13%), and its 0/−1 level 0.92 eV too high (28%). Against 46 measured levels of main-group defects in bulk crystals, placed in the middle of such stacks' channels, HSE06 gave a value for 43, and was 0.13 eV off on average (7% of the gap). That missed our marks, but beat predicting no change between like cases. Against 24 measured levels of transition metals placed likewise, HSE06 was 0.18 eV off on average (13% of the gap). That passed our check. Against 9 measured levels in insulators, which are less surely assigned, HSE06 gave a value for 7, and was 0.54 eV off on average (8% of the insulator's calculated gap), mostly too low. That missed our marks, but beat predicting no change between like cases. Against 36 measured valence offsets at insulators, HSE06 was 0.73 eV off on average (36% of their size), mostly too low. That missed our marks, but beat predicting no change between like cases. HSE06's isotropic hyperfine couplings were a median of 22% from 9 measured ones. That missed our marks, but beat predicting no change between like cases."], "members": [{"member": "5.2 Å into the amorphous SiO₂ from interface 2, the C face, (000-1), of 4H-SiC under SiO₂ (at Si202, which was bonded to four O)", "HSE06": 8.16, "HISS": 8.87, "r²SCAN": 7.65}, {"member": "3.0 Å into the amorphous SiO₂ from interface 2, the C face, (000-1), of 4H-SiC under SiO₂ (at Si210, which was bonded to four O)", "HSE06": 7.78, "HISS": 8.42, "r²SCAN": 7.32}, {"member": "1.6 Å into the amorphous SiO₂ from interface 2, the C face, (000-1), of 4H-SiC under SiO₂ (at Si214, which was bonded to four O)", "note": "In HSE06's charge −1 and −2 the defect's rebonding has left C32 short of a bond, about 5 Å away and 3.3 Å into the 4H-SiC from interface 2, the C face, (000-1), of 4H-SiC under SiO₂. A carrier on such an atom counts as staying at the defect, but the place given and the model of the images don't follow it there. In HSE06's charge −1 and −2 one of the interface's own C–O bonds has broken (C3–O256), which takes up to two electrons. A level that breaks it may be the stack's own, and not the defect's. A cell of twice the area moves HSE06's energy of charge −2 by +0.23 eV, so the values aren't converged to better than that.", "HSE06": 6.84, "HISS": 7.36, "r²SCAN": 6.2}], "agreement": {"margin": 0.05, "all methods": {"on_each_member's_sign": {"agree": 3, "disagree": 0}, "on_each_pair's_order": {"agree": 3, "disagree": 0}}, "HISS against HSE06": {"on_each_member's_sign": {"agree": 3, "disagree": 0}, "on_each_pair's_order": {"agree": 3, "disagree": 0}, "mean_difference": 0.623, "mean_absolute_difference_as_percent_of_the_mean_size": 8.2, "mean_absolute_difference_in_changes_between_members_as_percent_of_their_mean_size": 14.4}, "r²SCAN against HSE06": {"on_each_member's_sign": {"agree": 3, "disagree": 0}, "on_each_pair's_order": {"agree": 3, "disagree": 0}, "mean_difference": -0.537, "mean_absolute_difference_as_percent_of_the_mean_size": 7.1, "mean_absolute_difference_in_changes_between_members_as_percent_of_their_mean_size": 13.6}}}, {"quantity": "the formation energy of charge −2, in eV, with atoms exchanged with their elements and the Fermi level at the valence edge of 4H-SiC", "methods_and_checks": ["Plane-wave PAW DFT, with waves that fade out about a cutoff of 510 eV and end at 561, the one k-point (¼, ¼, ¼) and 0.01 eV of Gaussian smearing. The meta-GGA r²SCAN and the screened hybrid HSE06 each relaxed all the atoms, at a fixed lattice. Each cell is a periodic stack of 200 to 350 atoms or so, and a charge's images are corrected for in a model of layered dielectrics. Each charge has the lowest form that a search found near that site with the charge kept at the defect. Where a level lies outside the stack's gap, one of its charges is only metastable, and may lie several eV over a form that gives its carrier to the bands. A layer's band edges are calculated apart, in the same functional on a k-mesh, and lined up by the potential at its inner atoms. They are the bulk material's, and lack a thin layer's confinement, though a monolayer's are those of the lone sheet. A crystal's have r²SCAN's shift from spin–orbit coupling, which nothing else has, and a glass's lie in the tails of its bands. Against 10 measured levels of dangling bonds at Si and SiC under SiO₂, HSE06 was 0.58 eV off on average (28% of the gap). That failed our check, as it did no better between like cases than predicting no change. On Si its +1/0 levels were on average 0.31 eV too low (28%), and its 0/−1 levels 0.13 eV too high (12%). On SiC those of a C adatom over a second-layer C, which may not be the measured centre, were 2.01 eV too high (62%). On the hollow site, which was tried afterwards, its +1/0 level was 0.43 eV too low (13%), and its 0/−1 level 0.92 eV too high (28%). Against 46 measured levels of main-group defects in bulk crystals, placed in the middle of such stacks' channels, HSE06 gave a value for 43, and was 0.13 eV off on average (7% of the gap). That missed our marks, but beat predicting no change between like cases. Against 24 measured levels of transition metals placed likewise, HSE06 was 0.18 eV off on average (13% of the gap). That passed our check. Against 9 measured levels in insulators, which are less surely assigned, HSE06 gave a value for 7, and was 0.54 eV off on average (8% of the insulator's calculated gap), mostly too low. That missed our marks, but beat predicting no change between like cases. Against 36 measured valence offsets at insulators, HSE06 was 0.73 eV off on average (36% of their size), mostly too low. That missed our marks, but beat predicting no change between like cases. HSE06's isotropic hyperfine couplings were a median of 22% from 9 measured ones. That missed our marks, but beat predicting no change between like cases."], "members": [{"member": "5.2 Å into the amorphous SiO₂ from interface 2, the C face, (000-1), of 4H-SiC under SiO₂ (at Si202, which was bonded to four O)", "HSE06": 11.01, "HISS": 12.02, "r²SCAN": 9.97}, {"member": "3.0 Å into the amorphous SiO₂ from interface 2, the C face, (000-1), of 4H-SiC under SiO₂ (at Si210, which was bonded to four O)", "HSE06": 11.57, "HISS": 12.71, "r²SCAN": 10.63}, {"member": "1.6 Å into the amorphous SiO₂ from interface 2, the C face, (000-1), of 4H-SiC under SiO₂ (at Si214, which was bonded to four O)", "note": "In HSE06's charge −1 and −2 the defect's rebonding has left C32 short of a bond, about 5 Å away and 3.3 Å into the 4H-SiC from interface 2, the C face, (000-1), of 4H-SiC under SiO₂. A carrier on such an atom counts as staying at the defect, but the place given and the model of the images don't follow it there. In HSE06's charge −1 and −2 one of the interface's own C–O bonds has broken (C3–O256), which takes up to two electrons. A level that breaks it may be the stack's own, and not the defect's. A cell of twice the area moves HSE06's energy of charge −2 by +0.23 eV, so the values aren't converged to better than that.", "HSE06": 9.59, "HISS": 10.54, "r²SCAN": 8.57}], "agreement": {"margin": 0.05, "all methods": {"on_each_member's_sign": {"agree": 3, "disagree": 0}, "on_each_pair's_order": {"agree": 3, "disagree": 0}}, "HISS against HSE06": {"on_each_member's_sign": {"agree": 3, "disagree": 0}, "on_each_pair's_order": {"agree": 3, "disagree": 0}, "mean_difference": 1.03, "mean_absolute_difference_as_percent_of_the_mean_size": 9.6, "mean_absolute_difference_in_changes_between_members_as_percent_of_their_mean_size": 9.6}, "r²SCAN against HSE06": {"on_each_member's_sign": {"agree": 3, "disagree": 0}, "on_each_pair's_order": {"agree": 3, "disagree": 0}, "mean_difference": -1.0, "mean_absolute_difference_as_percent_of_the_mean_size": 9.3, "mean_absolute_difference_in_changes_between_members_as_percent_of_their_mean_size": 5.1}}}]}